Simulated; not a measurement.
{"material": "amorphous Ni₇₅P₁₅Mo₁₀", "nominal_atomic_percent": {"Mo": 10, "Ni": 75, "P": 15}, "how_its_cells_were_made": "The learned potential PET-MAD-S 1.6 cooled 6 melts of about 100 atoms (starting temperature 1700 to 1900 K) at 19 to 21 K/ps, with its pressure corrected to DFT's, to 45% of their starting temperature, and then to 300 K in a few ps. VASP, in r²SCAN at one k-point, with collinear spin from a ferromagnetic start, then relaxed each glass's atoms and volume at 0 K. So fast a quench leaves more disorder than a real glass has, and the composition may really crystallise or unmix.", "cell": "Number 6 of 6. One cell's values scatter about the glass's.", "atoms_in_the_cell": {"Mo": 10, "Ni": 77, "P": 16}, "structure": {"method": "A learned potential's quench, relaxed in r²SCAN by VASP.", "cubic_cell_side_angstrom": 10.487, "positions_angstrom": {"Mo": [[1.02, 2.87, 7.97], [9.22, 1.46, 9.07], [3.32, 9.35, 2.11], [3.49, 6.56, 3.5], [4.98, 4.9, 5.89], [6.33, 7.04, 5.15], [5.9, 5.62, 3.15], [2.67, 1.15, 7.29], [1.99, 1.01, 1.47], [7.41, 0.45, 0.27]], "Ni": [[7.74, 2.92, 10.4], [7.84, 4.04, 2.67], [0.94, 5.09, 9.91], [2.86, 7.01, 0.1], [4.01, 7.53, 5.91], [3.48, 4.51, 9.49], [6.3, 1.89, 1.86], [9.43, 9.63, 9.22], [8.29, 10.38, 2.81], [6.27, 0.37, 4.36], [9.46, 3.23, 4.31], [3.01, 2.12, 9.69], [6.06, 4.28, 1.07], [5.27, 6.32, 10.13], [1.27, 9.07, 8.33], [5.88, 9.89, 2.0], [1.06, 0.71, 9.4], [8.89, 2.07, 1.76], [5.44, 2.62, 9.98], [3.65, 9.08, 7.75], [4.61, 8.79, 10.08], [7.48, 6.45, 1.14], [7.06, 8.12, 2.97], [4.83, 0.56, 8.69], [2.01, 0.32, 4.06], [9.53, 4.37, 1.06], [10.01, 6.8, 1.71], [9.02, 6.73, 5.78], [0.52, 9.24, 2.53], [4.52, 2.93, 7.69], [2.31, 8.5, 4.36], [3.93, 5.24, 1.42], [2.67, 3.52, 6.06], [0.77, 3.09, 2.42], [1.5, 9.22, 0.32], [5.67, 7.66, 8.09], [0.81, 2.12, 5.4], [9.31, 4.0, 8.92], [0.33, 2.63, 0.07], [8.18, 0.05, 7.11], [10.02, 6.23, 8.0], [10.49, 7.63, 9.98], [0.22, 4.57, 6.06], [7.23, 5.09, 9.64], [4.37, 2.16, 5.29], [0.12, 0.47, 7.06], [1.87, 5.14, 7.64], [4.21, 1.05, 3.1], [6.9, 1.59, 8.36], [0.02, 9.42, 4.94], [4.48, 0.66, 0.63], [9.02, 0.87, 5.07], [9.22, 2.56, 6.83], [1.56, 4.59, 4.16], [3.87, 10.2, 5.41], [4.03, 2.86, 1.47], [8.03, 9.06, 5.08], [7.46, 4.66, 5.17], [9.73, 8.59, 7.1], [1.37, 7.37, 6.48], [8.01, 7.55, 9.28], [0.45, 6.89, 4.02], [10.05, 0.28, 0.79], [4.93, 8.74, 3.95], [10.46, 1.01, 3.18], [7.02, 2.2, 5.83], [7.17, 6.05, 7.3], [8.74, 8.76, 1.04], [6.78, 9.61, 8.88], [5.06, 7.51, 1.69], [3.69, 6.55, 8.12], [6.97, 3.73, 7.65], [5.84, 9.31, 6.39], [5.97, 3.18, 3.88], [8.42, 6.25, 3.5], [3.81, 4.04, 3.68], [1.56, 5.4, 1.88]], "P": [[7.63, 8.24, 7.13], [8.81, 4.71, 6.88], [7.75, 1.93, 3.65], [3.03, 10.25, 9.63], [6.65, 8.4, 0.38], [1.82, 9.58, 6.22], [2.21, 3.69, 0.64], [1.65, 6.97, 8.76], [9.21, 5.92, 10.15], [10.1, 4.94, 3.13], [5.34, 5.03, 8.37], [9.21, 8.31, 3.37], [5.47, 0.94, 6.64], [1.69, 7.54, 1.9], [2.39, 2.4, 3.85], [2.63, 5.75, 5.67]]}}, "density": {"method": "The volume that VASP's r²SCAN gave after the learned potential's quench.", "known_error": "Against 31 measured amorphous metals it was 3% high on average, and its root-mean-square error in a change was 9%.", "g_per_cm3": 8.6}}